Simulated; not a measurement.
{"formula": "CdMoTeO6", "space_group": "P-42_1m", "property": "relaxed structure and ground state", "method": {"name": "LDA", "program": "dft", "in_general": "The crystal is relaxed with density functional theory in a plane-wave PAW code, using LDA, the local density approximation, with spin. DFT starts from a learned potential's guess (PET-MAD or PET-OMat) where that lies near the starting structure, and from the starting structure too where the guess goes far. A few collinear magnetic orders are tried wherever a moment survives, and the relaxation keeps the starting symmetry unless such an order lowers it. All this is at 0 K, for perfectly ordered crystals, without zero-point energy, spin–orbit coupling, a Hubbard U or long-range dispersion forces.", "caveats": ["Its PAW files were made for PBE, and in tests two programs' LDA formation energies typically differed by 0.01 eV per atom, and by 0.02 in oxides."]}, "structure": {"cell": {"a": 5.201, "c": 8.754}, "sites": [["Cd", "2a", 0, 0, 0], ["Mo", "2c", 0, 0.5, 0.3161], ["Te", "2c", 0, 0.5, 0.7312], ["O", "4e", 0.1831, 0.6831, 0.4377], ["O", "4e", 0.2811, 0.7811, 0.7866], ["O", "4e", 0.3011, 0.8011, 0.1294]], "relaxed_in": "LDA", "starting_structure": "a measured one from the Crystallography Open Database", "before_relaxation": {"space_group": "P-42_1m", "cell": {"a": 5.286, "c": 9.066}, "sites": [["Cd", "2a", 0, 0, 0], ["Mo", "2c", 0, 0.5, 0.314], ["Te", "2c", 0, 0.5, 0.7424], ["O", "4e", 0.1803, 0.6803, 0.4299], ["O", "4e", 0.2821, 0.7821, 0.7872], ["O", "4e", 0.309, 0.809, 0.1231]]}}, "values": {"volume_Å3_per_atom": 13.16, "density_g_per_cm3": 6.06, "formation_energy_eV_per_atom": -1.759, "band_gap_eV": 2.93, "least_direct_gap_eV": 3.09, "magnetic_order": "none"}, "measured": ["Measured at an unlisted temperature: a = 5.286 Å and c = 9.066 Å (Zhao et al., Journal of Materials Chemistry C, 2013; COD 7233205). The relaxed volume is 6.5% smaller. In the measured cell, the relaxed fractional coordinates put every atom within 0.11 Å of its measured place."], "notes_on_the_results": {"notes": ["Relaxed CdMoTeO₆: space group P-42_1m, 18 atoms in the primitive cell, 13.16 Å³ per atom, 6.06 g/cm³", "Neighbours: Cd has 8 O (4 at 2.19 and 4 at 2.63 Å). Mo has 4 O (2 at 1.72 and 2 at 1.84 Å) [MoO₄ tetrahedron, angles 103 to 122°]. Te has 4 O (2 at 1.90 and 2 at 2.12 Å). O1 has 1 Mo at 1.72 Å. O2 has 1 Mo at 1.84 Å, 1 Te at 2.12 Å (Mo–O–Te 138°) and 2 Cd at 2.63 Å. O3 has 1 Te at 1.90 Å and 2 Cd at 2.19 Å. The shortest Cd–Cd distance is 3.68 Å and Cd–Mo 3.80 Å.", "The strongest bonds, judged by their lengths, form layers, and the shortest contact between those is Te–O at 2.90 Å.", "Formation energy: −1.759 eV per atom, from hcp Cd (space group P6_3/mmc), bcc Mo (space group Im-3m), trigonal Te (space group P3_121) and O₂ molecules.", "Magnetism: no moments survive from a start with parallel spins.", "Band gap (LDA): 2.93 eV, indirect, from Γ to a point near k = (0.45, 0, 0.48). The least direct gap is 3.09 eV, at a point near k = (0.43, 0.06, 0.5). Here k is in the reciprocal axes of the conventional cell."]}, "run_times": {"this_calculation": ["LDA single point (18 atoms, 36 k-points, spin-polarised): 11 s on 4 vCPUs (AMD EPYC).", "LDA relaxation (18 atoms, 36 k-points, 9 steps): 35 s on 4 vCPUs (AMD EPYC).", "LDA relaxation (18 atoms, 150 k-points, 2 steps): 7 s on 16 vCPUs (AMD EPYC).", "LDA single point with band energies, 3 runs (18 atoms, 36 k-points): from 9 s (bands at 17 k-points) to 22 s (bands at 31 k-points) on 4 vCPUs (AMD EPYC), summing to 48 s.", "Together these used 8.1 vCPU-minutes."]}}